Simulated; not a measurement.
{"formula": "MgB2", "space_group": "P6/mmm", "property": "sound speeds, the Debye temperature, and rough estimates of the thermal conductivity", "method": {"name": "Christoffel's equation for sound, starting from the crystal as relaxed in BLYP", "program": "dft", "run_in": "BLYP", "by_quantity": ["Debye temperature, longitudinal speed of sound, transverse speed of sound: BLYP, from the elastic constants"], "in_general": "The elastic constants, from strained cells in the ground state's own method, give the speeds and the Debye temperature. Cahill's model gives the conductivity of a glass, and Slack's formula a rough one for the crystal, with no scattering calculated and the anharmonicity guessed from Poisson's ratio. In our test on 51 measured crystals, with r²SCAN's elastic constants, Slack's was typically off by a factor of 2.6, either way. The ground state's own program gives the stresses. Our own scripts fit the elastic constants to them, and apply the published formulas."}, "structure": {"cell": {"a": 3.083, "c": 3.559}, "sites": [["Mg", "1a", 0, 0, 0], ["B", "2d", "1/3", "2/3", 0.5]], "relaxed_in": "BLYP", "starting_structure": "a measured one from the Crystallography Open Database"}, "values": {"longitudinal_sound_speed_of_a_polycrystal_in_km/s": 10.49, "shear_sound_speed_of_a_polycrystal_in_km/s": 6.46, "Debye_mean_of_the_sound_speeds_in_km/s": 6.88, "highest_sound_speed_in_any_direction_in_km/s": 12.56, "lowest_sound_speed_in_any_direction_in_km/s": 4.7, "acoustic_impedance_of_a_polycrystal_in_MRayl": 27.3, "Debye_temperature_from_the_elastic_constants_in_K": 958, "least_lattice_thermal_conductivity_at_300_K_by_Cahill's_model_in_W/(m_K)": 1.72, "lattice_thermal_conductivity_at_300_K_by_Slack's_formula_in_W/(m_K)": null}, "notes_on_the_results": {"notes": ["Sound, from the elastic constants by the DFT code's BLYP: in a polycrystal 10.49 km/s lengthwise and 6.46 in shear, from a bulk modulus of 142 GPa, a shear modulus of 109 GPa and a density of 2.60 g/cm³. Its acoustic impedance is 27.3 MRayl.", "The three waves' speeds in km/s are 12.56, 8.26 and 4.70 along a; 10.07, 4.70 and 4.70 along c. Over all directions they range from 4.70 to 12.56.", "Debye temperature: 958 K, from a mean speed of 6.88 km/s, which is over the single crystal's directions and weights the slowest waves most.", "Cahill's model gives 1.72 W/(m K) at 300 K for the conductivity that its lattice would have as a glass, which is roughly the least that it could have.", "In BLYP it is a metal, whose electrons carry and scatter heat, so Slack's estimate is left out."]}, "run_times": {"this_calculation": ["BLYP relaxation in a fixed cell for the elastic constants, 2 runs (3 atoms, 12,096 k-points, 1 step): 3 s each on 4 vCPUs (Intel Xeon).", "BLYP relaxation in a fixed cell for the elastic constants, 2 runs (3 atoms, 12,096 k-points, 4 steps): 14 s each on 16 vCPUs (AMD EPYC).", "Together these used 7.9 vCPU-minutes."]}}